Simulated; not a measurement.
{"formula": "LiMgScF6", "space_group": "P4_2nm", "property": "orbital make-up of the electronic states", "method": {"name": "r²SCAN, with Löwdin's projections of the states", "program": "our DFT code", "known_error": "In our tests on 61 crystals, our DFT code and VASP agreed within 0.05 eV on a centre and 1 point on a share nine times in ten, but another choice of orbitals often changes a share by 10 to 60% of itself, and typically moves a centre by 0.1 eV, or by 0.3 for an early metal's d and 0.7 for a metal's p."}, "notes": ["Our DFT code projects the states on free atoms' orbitals, made orthogonal by Löwdin's method, and our own script averages over energy, so counts and shares are approximate.", "A shell's centre is the mean energy of the middle 80% of its filled states, over all its element's atoms, and its marks are the means around their 10% and 90% points. Its count includes its share of the bonds, so a formally empty shell has one too.", "What a shell has below the lowest energy that is counted, as in the 2s bands of N, O and F, is left out, so its count can be short.", "Energies are from the valence-band top, and states are counted down to −12 eV. A shell may have gaps between its marks, so its centre is a mean and needn't be a level. Weight in a distant band can pull a mark far out, and the centre too.", "The shares of the highest filled and the lowest empty state are means over any states that are degenerate with them. Those within 0.3 eV can differ, since a flatter band nearby can outweigh that state.", "The rest of the states lies in shells that aren't named, such as most elements' outer s, or in no orbital, as between the atoms. Most metals' empty p shells aren't projected on, so their neighbours' counts and shares take in part of that weight.", "The d shell of Sc is wide enough to take in part of the neighbours' states, so its weight in the filled states can be too high.", "The remaining notes are on the crystal's structure and ground state.", "The gap of a halide in r²SCAN is typically 25 to 35% too narrow, by our tests."], "structure": {"cell": {"a": 4.704, "c": 9.235}, "sites": [["Li", "2a", 0, 0, 0], ["Mg", "2a", 0, 0, 0.3302], ["Sc", "2a", 0, 0, 0.6659], ["F", "4c", 0.1941, 0.1941, 0.4964], ["F", "4c", 0.1966, 0.1966, 0.1693], ["F", "4c", 0.2022, 0.2022, 0.8284]], "relaxed_in": "r²SCAN", "starting_structure": "a calculated one from the Alexandria database"}, "values": {"filled_shells": {"Sc 3d": {"electrons_per_atom": 1.0, "centre_eV": -2.17, "lower_mark_eV": -3.0, "upper_mark_eV": -1.1}, "F 2p": {"electrons_per_atom": 5.7, "centre_eV": -1.45, "lower_mark_eV": -2.7, "upper_mark_eV": -0.5}}, "shares_within_0.3_eV_of_the_valence_band_top_percent": {"F 2p": 100}, "shares_within_0.3_eV_of_the_conduction_band_bottom_percent": {"Sc 3d": 89, "F 2p": 8, "the rest": 2}, "shares_of_the_highest_filled_state_percent": {"F 2p": 100}, "shares_of_the_lowest_empty_state_percent": {"Sc 3d": 91, "F 2p": 7, "the rest": 2}}, "ground_state": {"method": "r²SCAN", "program": "our DFT code", "energy_above_hull_meV_per_atom": 7, "magnetic_order": "none"}, "run_times": {"this_property": ["Our DFT code, r²SCAN single point with density of states (18 atoms, 108 k-points, 864-point k-mesh for the density of states): 23 s on 16 vCPUs (Intel Xeon)."]}}